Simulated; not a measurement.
{"film": "amorphous In–Zn oxide (In:Zn = 5:1)", "defect": "one added H", "method": "Plane-wave PAW DFT in VASP 6.6.1, with the potentials In_d, Ga_d_GW, Zn, O and H, at 450 eV, in a periodic amorphous cell of about 72 metal atoms, made self-consistent at the one k-point (¼, ¼, ¼). Each run begins with a rough one in PBEsol, which in a charged cell gives a BRMIX warning, as it starts from neutral atoms. Every run is a single point at a structure that r²SCAN relaxed in our DFT code, in a cell that a learned potential had quenched. A defect's structure is a minimum from a search about one site. It needn't be the lowest there, nor its charge the stable one. The cell has one defect for about 100 O, and a uniform background cancels any charge. Its O are matched to the perfect film's by the least movement, which also names any vacant site, and a distance from the defect is from the nearest of that site and its H. r²SCAN and LAK are meta-GGAs, and HSE06 is a screened hybrid. A quadrupole coupling, as NMR sees it, is C_Q = eQV_zz/h, where V_zz is the largest principal value in size of the electric field gradient at the nucleus, with the atoms at rest and no spin. η is that tensor's asymmetry, from 0 to 1, and near 1 the sign of C_Q means little. Q is 2.85783 for ²H, −25.58 for ¹⁷O, 772 for ¹¹⁵In, 107 for ⁷¹Ga and 122 for ⁶⁷Zn, in mb (Pyykkö, Mol. Phys. 116, 1328, 2018), the last good to 8%. The cores are frozen, so their polarisation is left out. The atoms described are any H, any hydroxyl's O, the nearest metal to any H on metal and, where electrons are trapped, the nearby metal or pair of metals whose spheres gain most s electrons in r²SCAN. Beside an H, those must also match the metals that hold the electrons in our DFT code. If that leaves no O or no metal, the most changed one is added, which is that within 4 Å whose 1s level the defect moves most, up or down. In, Ga and Zn count as bonded to O within 2.65, 2.35 and 2.5 Å, and to H within 2.45, 2.2 and 2.25, and H to O within 1.3.", "film's_making": "The film is modelled by 7 cubic, periodic and stoichiometric cells of 174 atoms, with no surface and no hydrogen of their own. A learned potential cooled each from a melt, at 30 K/ps from 1,900 to 700 K, at no pressure. Most compositions were cooled more slowly, but those like this one then tend to crystallise. 1 more of this film's cells was dropped for beginning to crystallise. r²SCAN relaxed the cells to zero pressure, though a cube keeps a shear stress of about 1 GPa, and aged them: it put a vacancy (neutral, and +2) or a proton at each O, or a hydride beside each metal atom, relaxed, undid that and relaxed again, and kept any form that was over 0.04 eV lower with no O–O or metal–metal bond. A wider search can still find lower ones. A sputtered or ALD film isn't made so, and its structure may differ.", "known_errors": "Against PySCF's r²SCAN with all electrons in 11 small molecules, the gradients at In, Ga and Zn were on average 10 to 12% too small with the usual potentials, and 2 to 4% with semicore ones, which free the next s and p shells. With either they were about 4% too small at O, and 3% too large at H. In four cells of amorphous InGaZnO₄, semicore potentials raised In's by 10%, Ga's by 9% and Zn's by 4%. No value here is corrected for that. In five defects' cells with the usual potentials, a cutoff of 600 eV or four k-points moved an element's in r²SCAN by under 1% on average. No larger cell was tried, and no second code has repeated a film.", "lab_check": "Against seven measured couplings of Zn, Ga and O in crystalline oxides and hydroxides, r²SCAN's median miss was 20%, which misses our bar of 15%, LAK's 20% and HSE06's 18%. r²SCAN's were 20 to 26% too small at three Ga, 43% at the one Zn, and up to 17% too large at three O. With semicore potentials, which we tried afterwards, its median miss was 18%. We found none at In or H, or in a film.", "series": "Quadrupole couplings: added H atoms in amorphous In–Zn oxide (In:Zn = 5:1)", "cell": {"name": "cell 3, site 94, from a search of the whole cell", "atoms_with_no_defect": "In60 Zn12 O102", "side_Å": 13.24, "film's_density_g/cm³": 6.63}, "charge": "−1", "hydrogen_is": "a hydroxyl", "atoms_within_4_Å_of_the_defect_or_described_below,_by_their_numbers_in_this_cell,_xyz_in_Å": "H 174: 0.00 0.00 0.00; O 169: 0.18 0.99 0.02; O 100: -0.84 -1.45 0.05; Zn 71: -0.93 -0.99 1.94; In 16: -0.27 1.71 -1.92; In 4: 2.06 1.86 0.89; O 107: 0.87 -1.67 2.24; In 18: -1.62 2.10 1.35; O 82: -0.80 0.77 2.76; O 163: -1.72 0.31 -2.41; In 46: -2.68 -0.98 -0.91; O 168: -2.99 0.51 0.71; O 141: 1.38 0.66 -2.74; In 36: 2.20 -1.10 -2.05; In 29: 0.23 -3.20 0.52; O 111: 1.96 -2.60 -0.58; O 94: 3.31 -0.22 -0.43; In 9: 1.66 0.20 3.12; O 170: -1.72 3.07 -0.59; O 160: 0.26 3.31 1.48; O 159: 0.70 -2.09 -3.21; O 123: 0.82 3.47 -1.71", "about_this_form": ["This form is a minimum in r²SCAN, but not in HSE06. Relaxing it in HSE06 in our DFT code led to another structure, with a move of 0.6 Å. All values here, HSE06's included, are at r²SCAN's structure.", "Unlike most, this form came from a search of the whole cell, and its H lies within 3.5 Å of the site.", "In r²SCAN this form's highest filled level lies over the conduction edge or within 0.3 eV of it, so in a larger cell the band may take its electrons.", "Its H is bonded as at charge +1, and metals nearby trap the two further electrons. Except in Ga-rich films with no In, such forms nearly always lie over their site's form at +1 in HSE06, even with the Fermi level at the conduction edge.", "The film doesn't go back once this defect is undone, so its changes include a lasting rearrangement."], "nuclei": [{"nucleus": "²H of atom 174", "is": "a hydroxyl's H", "neighbours_(and_how_many_O_each_metal_has)": "nearest O at 1.003 and 1.68 Å; its O has In at 2.12 Å (6 O), In at 2.24 Å (4 O), In at 2.50 Å (6 O)", "C_Q_MHz": {"r²SCAN": 0.186, "LAK": 0.184, "HSE06": 0.186}, "η": {"r²SCAN": 0.05, "LAK": 0.05, "HSE06": 0.05}}, {"nucleus": "¹⁷O of atom 169", "is": "a hydroxyl's O", "neighbours_(and_how_many_O_each_metal_has)": "In at 2.12 Å (6 O), In at 2.24 Å (4 O), In at 2.50 Å (6 O); H at 1.003 Å", "from_the_defect_Å": 1.0, "in_the_perfect_film": "In at 2.09 Å (6 O), In at 2.21 Å (6 O), In at 2.24 Å (6 O), In at 2.39 Å (6 O)", "moved_from_there_Å": 0.13, "in_the_perfect_film_in_r²SCAN": {"C_Q_MHz": -2.12, "η": 0.47}, "C_Q_MHz": {"r²SCAN": -4.62, "LAK": -4.92, "HSE06": -4.65}, "η": {"r²SCAN": 0.51, "LAK": 0.43, "HSE06": 0.52}}, {"nucleus": "¹¹⁵In of atom 9", "is": "a metal with a share of the trapped electrons", "neighbours": "O at 2.19, 2.21, 2.22, 2.49 and 2.55 Å; nearest metal In at 2.81 Å", "from_the_defect_Å": 3.54, "in_the_perfect_film": "O at 2.05, 2.06, 2.13, 2.22 and 2.39 Å; nearest metal In at 3.04 Å", "moved_from_there_Å": 0.33, "s_electrons_gained_in_r²SCAN": 0.11, "in_the_perfect_film_in_r²SCAN": {"C_Q_MHz": -326, "η": 0.24}, "C_Q_MHz": {"r²SCAN": -286, "LAK": -304, "HSE06": -308}, "η": {"r²SCAN": 0.46, "LAK": 0.42, "HSE06": 0.45}}, {"nucleus": "¹¹⁵In of atom 4", "is": "a metal with a share of the trapped electrons", "neighbours": "O at 2.19, 2.24, 2.28 and 2.38 Å; nearest metal In at 2.81 Å", "from_the_defect_Å": 2.91, "in_the_perfect_film": "O at 2.09, 2.14, 2.19, 2.24, 2.39 and 2.45 Å; nearest metal In at 3.15 Å", "moved_from_there_Å": 0.68, "s_electrons_gained_in_r²SCAN": 0.1, "in_the_perfect_film_in_r²SCAN": {"C_Q_MHz": -313, "η": 0.4}, "C_Q_MHz": {"r²SCAN": -241, "LAK": -252, "HSE06": -258}, "η": {"r²SCAN": 0.56, "LAK": 0.53, "HSE06": 0.54}}], "other_atoms_within_4_Å": {"columns": "the atom (and its neighbours), its distance from the defect in Å, C_Q in MHz in the perfect film in r²SCAN, the same here in r²SCAN, LAK and HSE06, and η here in r²SCAN", "rows": ["O 100 (In2Zn, was In3Zn) 1.68 -2.19 -2.88 -2.61 -3.19 0.73", "Zn 71 (4 O) 2.37 18.8 15.7 15.9 16.1 0.30", "In 16 (6 O) 2.58 141 193 191 199 0.78", "O 107 (In3Zn, was In2Zn) 2.93 3.60 1.91 1.72 2.09 0.39", "In 18 (6 O) 2.97 146 201 200 210 0.76", "O 82 (In3Zn) 2.98 1.63 2.50 2.42 2.68 0.43", "O 163 (In4) 2.98 1.08 -1.37 -1.40 -1.39 0.46", "In 46 (6 O) 2.99 -188 -130 -129 -137 0.30", "O 168 (In4) 3.12 -2.46 -1.96 -1.85 -2.08 0.34", "O 141 (In3) 3.14 -3.64 5.22 4.87 5.48 0.21", "In 36 (5 O, was 6 O) 3.20 -227 196 193 206 0.36", "In 29 (6 O, was 5 O) 3.25 144 176 174 183 0.62", "O 111 (In3, was In4) 3.31 1.63 3.84 3.50 4.11 0.33", "O 94 (In3, was In4) 3.34 3.34 2.61 2.38 2.88 0.61", "O 170 (In4) 3.57 -1.79 -1.91 -1.76 -2.05 0.69", "O 160 (In4) 3.64 -1.40 0.85 0.73 0.97 0.66", "O 159 (In3) 3.89 3.95 4.80 4.30 5.15 0.54", "O 123 (In4) 3.96 1.62 1.38 1.34 1.42 0.69"]}, "run_times": ["r²SCAN ground state, with core levels and field gradients, in VASP, 2 runs (174 to 175 atoms): 436 to 604 s each on 16 vCPUs (AMD EPYC, Intel Xeon).", "LAK ground state, with core levels and field gradients, in VASP (175 atoms): 580 s on 16 vCPUs (Intel Xeon).", "HSE06 ground state, with core levels and field gradients, in VASP (175 atoms): 3,657 s on 16 vCPUs (AMD EPYC)."]}